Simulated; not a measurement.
{"formula": "LaYCu10", "space_group": "Pmmm", "property": "Bader charges", "method": {"name": "r²SCAN, with Bader's analysis of the density", "program": "our DFT code", "known_error": "In our tests on over 100 crystals, our DFT code's and VASP's mean charges of an element differed by 0.01 e in the median, and by about 0.3 e at most, in perchlorates, where our DFT code's match a calculation with all the electrons."}, "notes": ["Sites are numbered by element in the order of the structure's list, and are given only where an element's atoms differ by 0.05 e or more.", "A Bader charge is not an oxidation state: in a salt it's usually smaller, and in an alloy it also counts how the atoms share the space.", "Our own script averages the atoms' charges, and gives any maximum of the density on a bond between two like atoms of a non-metal or metalloid to those atoms.", "Electrons between the atoms, as in an electride, count as an atom's unless the density has a maximum there."], "values": {"mean_charges_e": {"La": 1.47, "Y": 1.75, "Cu": -0.32}, "charges_of_unlike_sites_e": {"Cu1": -0.31, "Cu2": -0.29, "Cu3": -0.35, "Cu4": -0.35, "Cu5": -0.3}, "mean_basin_volumes_Å3": {"La": 20.9, "Y": 15.2, "Cu": 14.4}}, "structure": {"cell": {"a": 4.055, "b": 5.069, "c": 8.775}, "sites": [["La", "1a", 0, 0, 0], ["Y", "1g", 0, 0.5, 0.5], ["Cu", "1d", 0.5, 0, 0.5], ["Cu", "1f", 0.5, 0.5, 0], ["Cu", "2q", 0, 0, 0.3385], ["Cu", "2r", 0, 0.5, 0.1725], ["Cu", "4v", 0.5, 0.254, 0.2568]], "relaxed_in": "r²SCAN", "starting_structure": "a calculated one from the Alexandria database"}, "ground_state": {"method": "r²SCAN", "program": "our DFT code", "energy_above_hull_meV_per_atom": 0, "magnetic_order": "none"}, "run_times": {"this_property": ["Our DFT code, r²SCAN single point with Bader charges (12 atoms, 480 k-points): 71 s on 4 vCPUs (AMD EPYC)."]}}